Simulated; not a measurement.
{"material": "amorphous SiO₂/largely crystalline HfO₂ with an oxide layer of 50% Ta and 50% Y, at 3.6×10¹⁴ cations/cm²", "family": "thinner and thicker dipole layers between amorphous silica and largely crystalline hafnia", "design": {"dopant": "Y", "codopant": "Ta", "share": 50, "cations": 4}, "added_cations_1e14_per_cm2": {"Ta": 1.81, "Y": 1.81}, "method": "Learned potentials made this structure. NEP89 quenched the two films, and PET-MAD relaxed them, and then, with every mass set to 25 u, melted the middle of the stack at 5000 K, held it at 3200 K for 4.5 ps, cooled it to 1400 K in 9 ps and then to 100 K, and relaxed it. r²SCAN at 500 eV (PAW, Γ point, dipole correction) then relaxed it for up to 12 steps, towards 0.12 eV/Å. Atoms tagged 0 stayed where the potentials put them, and those tagged 2 moved as one body. The undoped stacks' and crystalline oxides' values were calculated beforehand in the DFT code, with the same PAW files. A threshold shift is the vacuum step of a blank, which is the same stack with a layer of HfO₂, less this stack's. The blank's layer has as many cations as this one. What HSE06 adds to the blank is taken from a blank with eight. No cell was tested for whether bonds still join the silica to the hafnia.", "check_against_measurements": "At this dose the method failed its check. With La, Al and Y, mean shifts from the blank were 0.165 V off, where predicting no shift gives 0.166, though the three came out in the measured order. From the stack with no layer, which wasn't the check's zero, they were 0.05 V off. The measured values were interpolated or scaled from other doses, and the other elements and quantities are unchecked at this one. Measured with Ta alone, in other stacks: about +0.1 V from a cap of unknown dose (Sato et al., VLSI Symposium 2008). Measured with Y alone, in other stacks: −0.14 V for 0.1 nm of its oxide, and −0.22 V for 0.7 nm (Zheng et al., IEEE Transactions on Electron Devices, 2022).", "limits": "There is no silicon channel, gate metal or fixed charge, and the layer was put at the interface by hand. The potentials have no explicit long-range electrostatics. PET-MAD's energies favour large dipoles more than r²SCAN's do, so it probably exaggerates differences between layers. The slab's free faces can set its gap. The melt's height is fixed by an assumed volume for each oxide, which the added thickness mostly repeats.", "note": "This is one small glass. Its step scatters from glass to glass by 0.6 to 1.2 V, depending on the layer, so only the mean of many is a prediction. A state's shares are as the DFT code divides it among the atoms, and another division would give other shares.", "zero_of_the_shifts": "The blank only adds HfO₂ to HfO₂, which should shift nothing, yet its vacuum step lies 0.21 ± 0.05 V from that of the stack with no layer, for an unknown cause. So the zero of these shifts is unsure by about that much, and those from the blank were mostly more negative than the measured ones. This layer's mean shift is negative from the blank and positive from the stack with no layer, so the calculation doesn't show which way it moves a threshold.", "threshold_shift_of_all_cells_V": {"mean": -0.13, "standard_error": 0.082, "cells": 127, "mean_from_the_stack_with_no_layer": 0.084}, "r2SCAN": {"vacuum_step_hafnia_less_silica_eV": -1.766, "slab_gap_eV": 4.082, "highest_filled_state_shares": {"Si": 0.03, "O": 0.94, "Hf": 0.01, "Ta": 0.0, "Y": 0.02}, "lowest_empty_state_shares": {"Si": 0.0, "O": 0.38, "Hf": 0.21, "Ta": 0.4, "Y": 0.0}, "threshold_shift_V": 0.164, "largest_force_left_eV_per_angstrom": 0.109, "dopants": {"Ta": {"effective_coordination_number": 5.24, "oxygen_bond_angstrom": 1.939, "share_of_its_oxygens_on_Si": 0.1, "share_of_its_oxygens_on_Hf": 0.8}, "Y": {"effective_coordination_number": 4.56, "oxygen_bond_angstrom": 2.189, "share_of_its_oxygens_on_Si": 0.44, "share_of_its_oxygens_on_Hf": 0.78}}, "Si_O_Si_bridges": 40, "oxygens_on_one_Si": 16, "O_O_bonds": 0}, "structure_from_the_learned_potentials": {"cell_angstrom": [10.5, 10.5, 28.0], "elements": "Si Si O O Si O O Si O Si Si Si O O O O Si Si O O O O Si O O O O O Si O Si O O O O O Si O Si O Si O O O O O O O O O Si O Si Si Si Si O Si O O O O O Si Si O O O O O O Si O O O O O O Hf O O O O O Hf O O Hf O Hf O O Hf O O O Hf Hf O Hf Hf O O Hf O O O O Hf Hf O Hf Hf Hf O O O O Hf O O O O O O O Hf O Hf Hf O O Hf O O O O Hf Hf Hf O Hf O O O Ta O O O Ta O Y O O O Y", "tags": "100111101110010111010010101001011010100111000111111010001110000100111010112212212112222221111121121222211212222121211112221111112122212121211122111111111111", "positions_angstrom": [[5.207, 3.334, 14.493], [10.06, 7.42, 6.388], [2.42, 7.739, 7.527], [3.896, 7.711, 9.676], [1.16, 9.903, 14.224], [0.719, 3.473, 9.566], [5.993, 5.683, 9.716], [6.4, 3.985, 6.935], [5.749, 10.383, 10.775], [3.569, 7.037, 17.889], [8.472, 2.488, 11.512], [7.18, 6.887, 6.082], [9.618, 8.591, 7.44], [4.617, 5.833, 18.13], [2.889, 2.609, 8.451], [0.78, 9.587, 10.072], [1.098, 2.783, 10.996], [7.448, 4.892, 9.655], [6.654, 5.325, 5.992], [10.4, 5.582, 12.181], [2.307, 5.9, 5.731], [6.117, 7.909, 5.352], [3.722, 4.29, 11.731], [0.992, 3.598, 6.925], [4.102, 3.978, 10.166], [8.722, 7.001, 5.523], [9.707, 7.934, 11.273], [6.251, 1.048, 8.499], [8.091, 9.01, 7.805], [7.432, 2.903, 16.86], [3.432, 8.661, 8.377], [1.857, 1.337, 10.664], [2.553, 6.888, 16.652], [0.709, 1.144, 8.372], [4.573, 3.594, 12.967], [4.889, 4.062, 7.504], [9.151, 6.412, 11.488], [2.571, 5.163, 8.206], [4.986, 8.916, 5.977], [1.849, 7.963, 11.758], [1.614, 0.282, 9.4], [0.272, 9.764, 12.816], [0.806, 8.001, 5.484], [0.138, 6.085, 7.149], [6.625, 2.439, 6.354], [5.686, 1.835, 15.082], [8.072, 1.235, 10.558], [1.48, 0.9, 14.645], [10.13, 2.592, 11.673], [8.67, 5.908, 10.002], [5.051, 6.798, 10.433], [2.778, 10.134, 8.37], [0.522, 8.806, 11.457], [1.266, 2.675, 8.26], [3.678, 4.028, 8.571], [6.469, 0.862, 6.874], [6.112, 7.805, 11.059], [5.921, 9.192, 11.897], [7.676, 3.73, 10.794], [7.447, 4.266, 8.134], [7.717, 10.283, 6.818], [4.834, 8.659, 7.583], [3.55, 8.438, 5.29], [6.958, 0.337, 9.796], [1.484, 5.181, 6.98], [7.299, 7.582, 7.568], [2.159, 3.72, 11.856], [7.801, 9.533, 9.292], [4.395, 4.029, 15.691], [5.354, 0.035, 5.949], [4.605, 8.88, 12.772], [2.321, 7.546, 5.912], [0.032, 9.475, 15.381], [7.187, 9.55, 12.765], [3.404, 4.412, 22.659], [5.85, 7.906, 22.707], [7.367, 1.104, 19.01], [6.169, 6.154, 20.894], [7.286, 0.906, 21.174], [10.042, 4.263, 18.874], [3.448, 6.151, 20.698], [7.789, 8.191, 15.422], [0.12, 6.032, 17.364], [8.703, 9.654, 20.698], [7.287, 4.405, 21.18], [8.657, 7.907, 22.655], [3.403, 0.907, 22.65], [2.038, 7.903, 21.176], [5.845, 0.902, 22.699], [0.484, 1.006, 16.457], [4.336, 0.681, 17.756], [8.009, 2.244, 13.039], [8.546, 9.761, 18.578], [6.661, 4.151, 14.647], [8.651, 0.908, 22.651], [1.662, 9.757, 17.199], [0.783, 7.885, 16.598], [9.951, 6.154, 22.284], [9.806, 8.275, 18.001], [2.038, 4.406, 21.181], [4.703, 9.652, 22.278], [6.168, 2.656, 20.892], [0.923, 9.655, 20.896], [6.082, 1.315, 17.073], [7.024, 9.954, 17.132], [5.848, 4.401, 22.71], [1.272, 4.464, 15.544], [8.697, 2.66, 20.698], [4.7, 6.153, 22.286], [2.035, 0.906, 21.179], [3.448, 2.662, 20.7], [8.934, 6.094, 18.591], [7.289, 7.904, 21.18], [3.335, 2.534, 18.554], [0.919, 6.154, 20.889], [9.804, 0.768, 18.177], [2.536, 7.787, 18.994], [7.459, 7.858, 18.937], [8.695, 2.743, 18.534], [8.655, 4.412, 22.656], [3.451, 9.652, 20.694], [0.918, 2.655, 20.889], [2.246, 0.929, 19.189], [5.19, 3.016, 18.018], [2.24, 4.262, 18.814], [9.13, 1.08, 15.343], [8.356, 2.876, 14.915], [5.686, 6.529, 15.734], [9.95, 9.654, 22.285], [5.808, 4.742, 16.972], [0.6, 7.902, 22.706], [0.594, 0.906, 22.708], [4.7, 2.655, 22.285], [1.902, 2.395, 17.101], [0.598, 4.402, 22.706], [7.531, 4.437, 19.043], [3.407, 7.905, 22.648], [3.141, 9.754, 18.52], [9.949, 2.655, 22.283], [6.537, 7.86, 16.956], [2.426, 5.803, 13.628], [3.17, 7.568, 13.089], [6.174, 9.653, 20.886], [8.697, 6.156, 20.698], [4.152, 5.976, 11.662], [0.615, 5.42, 13.992], [0.042, 6.957, 14.81], [7.673, 5.978, 17.033], [2.283, 8.772, 14.396], [0.901, 4.198, 17.367], [7.956, 6.428, 12.536], [8.585, 9.786, 14.223], [9.354, 4.498, 14.482], [9.976, 2.945, 16.78], [4.571, 8.378, 17.664], [7.704, 6.166, 14.566]]}, "structure_after_r2SCAN": {"cell_angstrom": [10.5, 10.5, 28.0], "elements": "Si Si O O Si O O Si O Si Si Si O O O O Si Si O O O O Si O O O O O Si O Si O O O O O Si O Si O Si O O O O O O O O O Si O Si Si Si Si O Si O O O O O Si Si O O O O O O Si O O O O O O Hf O O O O O Hf O O Hf O Hf O O Hf O O O Hf Hf O Hf Hf O O Hf O O O O Hf Hf O Hf Hf Hf O O O O Hf O O O O O O O Hf O Hf Hf O O Hf O O O O Hf Hf Hf O Hf O O O Ta O O O Ta O Y O O O Y", "tags": "100111101110010111010010101001011010100111000111111010001110000100111010112212212112222221111121121222211212222121211112221111112122212121211122111111111111", "positions_angstrom": [[4.963, 3.497, 14.388], [10.06, 7.42, 6.388], [2.42, 7.739, 7.527], [3.816, 7.712, 9.672], [0.888, 10.142, 14.106], [0.66, 3.468, 9.535], [5.909, 5.688, 9.711], [6.4, 3.985, 6.935], [5.591, 10.353, 10.645], [3.142, 7.324, 17.691], [8.374, 2.516, 11.488], [7.18, 6.887, 6.082], [9.618, 8.591, 7.44], [4.216, 6.146, 17.941], [2.889, 2.609, 8.451], [0.765, 9.583, 10.003], [0.998, 2.786, 10.972], [7.379, 4.927, 9.631], [6.654, 5.325, 5.992], [10.274, 5.622, 12.039], [2.307, 5.9, 5.731], [6.117, 7.909, 5.352], [3.567, 4.35, 11.662], [0.992, 3.598, 6.925], [4.059, 3.988, 10.156], [8.722, 7.001, 5.523], [9.637, 8.002, 11.195], [6.251, 1.048, 8.499], [8.091, 9.01, 7.805], [7.015, 3.163, 16.731], [3.432, 8.661, 8.377], [1.795, 1.352, 10.666], [2.138, 7.141, 16.45], [0.709, 1.144, 8.372], [4.388, 3.631, 12.871], [4.889, 4.062, 7.504], [9.052, 6.498, 11.369], [2.571, 5.163, 8.206], [4.986, 8.916, 5.977], [1.758, 8.077, 11.832], [1.615, 0.286, 9.388], [0.123, 9.955, 12.654], [0.806, 8.001, 5.484], [0.138, 6.085, 7.149], [6.625, 2.439, 6.354], [5.403, 2.003, 14.962], [7.951, 1.241, 10.588], [1.098, 1.154, 14.57], [10.026, 2.593, 11.638], [8.585, 5.975, 9.895], [4.927, 6.775, 10.436], [2.778, 10.134, 8.37], [0.439, 8.884, 11.41], [1.266, 2.675, 8.26], [3.678, 4.028, 8.571], [6.469, 0.862, 6.874], [5.962, 7.787, 11.079], [5.755, 9.214, 11.81], [7.623, 3.784, 10.783], [7.447, 4.266, 8.134], [7.717, 10.283, 6.818], [4.834, 8.659, 7.583], [3.55, 8.438, 5.29], [6.896, 0.31, 9.791], [1.484, 5.181, 6.98], [7.299, 7.582, 7.568], [2.022, 3.782, 11.793], [7.775, 9.527, 9.295], [4.126, 4.227, 15.544], [5.354, 0.035, 5.949], [4.472, 8.978, 12.757], [2.321, 7.546, 5.912], [-0.31, 9.685, 15.184], [7.078, 9.6, 12.568], [2.882, 4.696, 22.467], [5.327, 8.19, 22.514], [6.88, 1.371, 18.83], [5.647, 6.438, 20.702], [6.764, 1.19, 20.982], [9.552, 4.577, 18.74], [2.926, 6.435, 20.506], [7.424, 8.452, 15.257], [-0.339, 6.311, 17.196], [8.18, 9.938, 20.506], [6.764, 4.689, 20.988], [8.134, 8.19, 22.463], [2.881, 1.191, 22.458], [1.515, 8.187, 20.984], [5.322, 1.185, 22.507], [0.101, 1.246, 16.379], [3.882, 0.969, 17.602], [7.895, 2.285, 13.021], [8.082, 10.034, 18.394], [6.397, 4.344, 14.487], [8.128, 1.192, 22.459], [1.199, 10.016, 17.077], [0.371, 8.137, 16.449], [9.428, 6.438, 22.091], [9.345, 8.546, 17.835], [1.515, 4.689, 20.988], [4.18, 9.936, 22.086], [5.646, 2.94, 20.7], [0.4, 9.938, 20.704], [5.66, 1.568, 16.966], [6.578, 10.213, 16.946], [5.326, 4.685, 22.518], [0.937, 4.696, 15.462], [8.174, 2.943, 20.506], [4.178, 6.436, 22.094], [1.512, 1.19, 20.987], [2.925, 2.946, 20.508], [8.464, 6.41, 18.413], [6.767, 8.188, 20.988], [2.891, 2.806, 18.389], [0.396, 6.437, 20.697], [9.353, 1.058, 18.094], [2.073, 8.057, 18.774], [6.982, 8.136, 18.738], [8.254, 3.022, 18.383], [8.132, 4.696, 22.464], [2.928, 9.936, 20.502], [0.395, 2.938, 20.697], [1.772, 1.202, 19.0], [4.759, 3.287, 17.899], [1.786, 4.544, 18.675], [8.753, 1.299, 15.383], [8.077, 3.128, 14.85], [5.276, 6.802, 15.472], [9.427, 9.937, 22.093], [5.442, 4.99, 16.886], [0.077, 8.186, 22.514], [0.071, 1.19, 22.516], [4.177, 2.938, 22.093], [1.461, 2.685, 16.968], [0.075, 4.686, 22.514], [7.015, 4.73, 18.838], [2.884, 8.189, 22.456], [2.705, 10.034, 18.359], [9.426, 2.939, 22.091], [6.092, 8.127, 16.715], [2.185, 5.967, 13.61], [3.014, 7.733, 13.24], [5.651, 9.937, 20.694], [8.174, 6.44, 20.506], [3.995, 6.002, 11.643], [0.354, 5.636, 13.884], [-0.248, 7.201, 14.626], [7.236, 6.257, 16.84], [2.061, 9.074, 14.361], [0.448, 4.49, 17.247], [7.842, 6.497, 12.394], [8.251, 10.103, 14.124], [9.062, 4.743, 14.38], [9.55, 3.229, 16.66], [4.119, 8.67, 17.448], [7.378, 6.412, 14.388]]}, "run_times": ["melt and quench of 2 cells with the learned potential PET-MAD, 64 runs (156 atoms): 2,221 to 5,518 s each on 4 vCPUs (AMD EPYC, Intel Xeon).", "r²SCAN relaxation, 127 runs (156 atoms): 96 to 543 s each on 16 vCPUs (AMD EPYC, Intel Xeon).", "HSE06 single point, 4 runs (156 atoms): 345 to 803 s each on 16 vCPUs (AMD EPYC, Intel Xeon)."]}